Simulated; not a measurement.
{"formula": "BaMgInGe2", "space_group": "I-4m2", "property": "electric field gradients and quadrupole couplings", "method": {"name": "r²SCAN", "program": "dft", "known_error": "In our tests on 74 crystals, 83 quadrupole couplings of various elements lay typically 10% from the measured ones, and within 25% four times in five, though small ones can be far off."}, "notes": ["The gradients are for atoms at rest. Vzz is the tensor's principal value of largest size. A coupling is the size of eQVzz/h, for the isotope's tabulated quadrupole moment Q (Stone, IAEA, INDC(NDS)-0833, 2021).", "Spin–orbit coupling is left out, which can move the gradients at and beside In. In our tests it moved some heavy elements' by next to nothing, and Bi's in Bi₂Se₃ by over half."], "caution": "Some of these results are doubtful; see the notes after them.", "structure": {"cell": {"a": 4.552, "c": 12.348}, "sites": [["Ba", "2a", 0, 0, 0], ["Mg", "2c", 0, 0.5, 0.25], ["In", "2d", 0, 0.5, 0.75], ["Ge", "4e", 0, 0, 0.386]], "relaxed_in": "r²SCAN", "starting_structure": "a calculated one from the Alexandria database"}, "values": {"sites": {"Ba": {"Vzz_1e21_V_per_m2": 5.3, "asymmetry": 0.0, "isotope": "137Ba", "quadrupole_coupling_size_MHz": 30.2, "highest_NQR_line_MHz": 15.1}, "Mg": {"Vzz_1e21_V_per_m2": -0.27, "asymmetry": 0.0, "isotope": "25Mg", "quadrupole_coupling_size_MHz": 1.29, "highest_NQR_line_MHz": 0.388}, "In": {"Vzz_1e21_V_per_m2": 2.42, "asymmetry": 0.0, "Vzz_axis": "along c", "isotope": "115In", "quadrupole_coupling_size_MHz": 45.1, "highest_NQR_line_MHz": 7.52}, "Ge": {"Vzz_1e21_V_per_m2": -13.0, "asymmetry": 0.63, "isotope": "73Ge", "quadrupole_coupling_size_MHz": 61.4, "highest_NQR_line_MHz": 9.9}}}, "ground_state": {"method": "r²SCAN", "program": "dft", "energy_above_hull_meV_per_atom": 21, "magnetic_order": "none"}, "notes_on_the_results": {"notes": ["By Löwdin's projections, In's p orbital along the axis of Vzz holds 0.66 electrons, and the two across it 0.78 each on average. These counts move charge from anions to cations, so they compare only between sites with like neighbours, and to about 0.03 electron. In our tests an imbalance of under 0.2 electron followed the gradient poorly.", "At Ba, Mg and Ge, a coarser mesh of k-points may change the gradient by up to a quarter, or by 0.04 × 10²¹ V/m² where it is small."]}, "run_times": {"this_property": ["r²SCAN single point with electric field gradients, 2 runs (5 atoms): 23 s (1,600 k-points) and 36 s (3,087 k-points) on 4 vCPUs (AMD EPYC).", "r²SCAN single point (5 atoms, 800 k-points): 20 s on 4 vCPUs (AMD EPYC).", "Together these used 5.3 vCPU-minutes."]}}